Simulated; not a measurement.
{"fragment": "Ta", "formula": "Ta", "covered_by": "Cl*, 6 in the cell, or 3.9 a nm²", "face": "TaSi₂(10-12)", "about": "Part of a network of reactions for the thermal atomic layer deposition of TaSi2 on itself. The slab was cut from the crystal at rev-vdW-DF2's lattice (a = 4.800, c = 6.586 Å), and is 7.6 Å thick, with its lowest 52% of atoms held and Si outermost. In rev-vdW-DF2 it had the lowest surface energy of 24 endings of 6 low-index faces that aren't polar, each in its smallest cell, at chemical potentials midway between those of the film's equilibria with its two neighbouring solids. In rev-vdW-DF2's tests of this slab with Cl, CO and an adatom, a finer k-mesh than the energies' moved an energy of adsorption by up to 0.009 eV (0.6%), a wider cell (where the site was the same) by 0.01 eV (0.7%), and more held layers by 0.06 eV (3.8%), where the percentages are of those energies' mean size.", "method": "Plane-wave PAW DFT in our DFT code. rev-vdW-DF2 made the structures and vibrations, from starts that learned potentials proposed, and r²SCAN+rVV10, optB88-vdW and RPBE are single points on those structures. optB88-vdW is close kin to rev-vdW-DF2, so their agreement shows little. RPBE has no dispersion, so it binds large fragments too weakly, to the slab and to each other. A star marks what is adsorbed. Energies are electronic, with no zero-point energy unless they say so. PET-MAD ran with D3 dispersion. The slab is Ta27Si60, with its lowest 45 atoms held, in a cell of 1.53 nm² by 22.5 Å, with a dipole correction. Its k-mesh is 2×2 shifted for structures and 3×3 shifted for energies, which are extrapolated from a Gaussian smearing of 0.2 eV. Each energy had a search for lower electronic states. rev-vdW-DF2's also tested for a magnet, and the other methods have spin only where it found one. In a bond or a structure the slab's atoms are marked (s) and the layer's (l), and z is from the slab's highest atom under the layer alone. Atoms count as bonded within 1.22 times the sum of their covalent radii plus 0.1 Å, and hollows of different stacking aren't told apart. Wavenumbers are with the slab held still, so by the reduced mass the stretch of a bond to one of its atoms is too low, by up to about half where that atom is much the lighter. The layer is held still too, so the stretch of a heavy atom's bond to one of its light atoms can be several times too low. The layer's copies are spectators, and whatever the equation names is added to them. Every structure has that same count, which stay whole on the slab but are arranged anew, and its energy is taken against the layer alone, as its own search arranged it, which needn't be the lowest way. What is added can squeeze the spectators into the rest of a small cell, which can cost more than on a wide face at this coverage. Only a metal atom that is added, bare or in a complex, may bond to spectators, and not if one of its ligands is their like. Any other bond to one counts as another species, and so as another step. Whether such a layer would form, or last at a process's temperature, isn't tested here.", "the_layer_alone_in_rev-vdW-DF2": {"copies_by_their_bonds": {"Cl to 1 Si and 1 Ta": 5, "Cl to 1 Si": 1}}, "known_errors": ["Against 9 binding energies of H, O and small molecules on Ru, Rh and Ir, derived from measurements, the mean absolute error was 0.33 eV (29% of the mean size) in rev-vdW-DF2, 0.49 (43%) in r²SCAN+rVV10, 0.33 (29%) in optB88-vdW and 0.29 (25%) in RPBE. In rev-vdW-DF2, all of them were too strong. RPBE's error is mostly that of NH₃ and two alkanes, which it binds too weakly or not at all. In rev-vdW-DF2, 7 differences between them of over 0.2 eV (0.61 on average) were 25% off, and 100% had the right sign. So rev-vdW-DF2 missed our pass mark (0.2 eV and 25%, with differences under 50% off and 85% right in sign). Trends between faces are barely tested. No measured case had a halogen, a precursor or a large ligand, or was on Mo or a compound.", "That check is of clean faces. Among spectators only two values were checked, water's binding among O on Ru and CO's barrier to burning among O on Rh (with 0.44 of a layer, against the measured 0.5), and the mean absolute error was 0.18 eV (20% of the mean size) in rev-vdW-DF2, 0.33 (37%) in r²SCAN+rVV10, 0.18 (21%) in optB88-vdW and 0.27 (30%) in RPBE. These are too few for a pass.", "A lower arrangement may exist. A fragment that is no step's reactant has seldom had such a start.", "Of 161 random states and tops on covered faces, a search twice as long from another seed found one lower by over 0.1 eV for 29 (18%), by 1.12 eV at most, and only a higher one for 25. It found one for 1 of the 2 that had none.", "In 14 random cases with no spin in the narrower cells, VASP's r²SCAN+rVV10 gave the saddles' heights over their two ends within 0.008 eV of this program's on average (1.0% of their mean size), and 0.04 eV at worst."], "search": "The learned potential PET-MAD relaxed 62 starts, and then 32 changes to the lowest. Some were set aside, as a spectator rose out of contact with the slab (20 starts). Another learned potential relaxed the lowest again. DFT relaxed 3 of the proposed structures.", "reaction": "Ta(solid) → Ta*", "its_energy_eV": {"covered": {"rev-vdW-DF2": 1.13, "r²SCAN+rVV10": 1.24, "optB88-vdW": 1.05, "RPBE": 0.87, "range": "0.37 eV, 34% of their mean size (0.19 eV without RPBE)", "signs": "agree"}, "clean": {"rev-vdW-DF2": 0.92, "r²SCAN+rVV10": 0.87, "optB88-vdW": 0.95, "RPBE": 0.74}}, "rise_from_the_clean_face_eV": {"rev-vdW-DF2": 0.21, "r²SCAN+rVV10": 0.37, "optB88-vdW": 0.09, "RPBE": 0.13, "range": "0.28 eV, 140% of their mean size (0.28 eV without RPBE)", "signs": "agree"}, "in_rev-vdW-DF2": {"bonded": "Ta to 4 Si and 2 Ta", "bonded_on_the_clean_face": "Ta to 5 Si and 2 Ta", "bonds_to_the_slab_Å": {"Ta1–Ta(s)": [2.62, 2.72], "Ta1–Si(s)": [2.65, 2.67, 2.69, 3.23]}, "bader_charge_e": 0.53, "work_function_eV": {"the_layer_alone": 4.86, "with_it": 4.86}, "wavenumbers_cm-1": "81 94 150", "to_the_nearest_spectators_Å": ["Ta1–Cl(l) 4.70", "Ta1–Cl(l) 5.13", "Ta1–Cl(l) 5.18"], "structure_Å": "Ta1 0.00 0.00 0.43; Si(s) 1.01 0.89 -2.51; Ta(s) -1.45 -0.22 -1.75; Ta(s) 1.55 -1.36 -1.35; Si(s) -0.49 2.32 -0.75; Si(s) -0.79 -2.45 -0.30; Si(s) 2.31 1.11 -0.38; Cl(l) 0.64 4.37 2.05; Cl(l) 1.81 -4.69 1.43; Cl(l) 4.97 -1.11 1.41"}, "doubts": ["Some of these results are doubtful; see the notes after them."], "notes_on_the_results": {"doubts": ["In rev-vdW-DF2 1 of 3 starts of Ta* didn't stay as they were. The lowest of those bonded to a spectator, or changed or pushed off one, 1.17 eV below the given state, which may be short-lived."]}, "run_times": ["a search for a fragment's layers with the learned potential PET-MAD (108 atoms): 3,490 s on 16 vCPUs (AMD EPYC).", "anneals by molecular dynamics, and relaxations with a learned potential, and not DFT (93 atoms): 121 s on one shared H100.", "relaxations with a learned potential, and not DFT, 2 runs (93 to 94 atoms): 1 to 2 s each on one shared H100.", "rev-vdW-DF2 relaxation of a slab in our DFT code, 8 runs (93 to 94 atoms): 119 to 386 s each on 16 vCPUs (AMD EPYC, Intel Xeon).", "rev-vdW-DF2 single point on a slab in our DFT code, with a search for lower electronic states, 5 runs (93 to 94 atoms): 31 to 553 s each on 16 vCPUs (AMD EPYC, Intel Xeon).", "a search for a fragment's poses with the learned potential PET-MAD (88 atoms): 89 s on 16 vCPUs (AMD EPYC).", "a search for a fragment's poses among spectators with the learned potential PET-MAD (94 atoms): 318 s on 16 vCPUs (Intel Xeon).", "r²SCAN+rVV10 single point on a slab in our DFT code, with a search for lower electronic states, 2 runs (93 to 94 atoms): 167 to 265 s each on 16 vCPUs (AMD EPYC, Intel Xeon).", "optB88-vdW single point on a slab in our DFT code, with a search for lower electronic states, 2 runs (93 to 94 atoms): 127 to 135 s each on 16 vCPUs (AMD EPYC, Intel Xeon).", "RPBE single point on a slab in our DFT code, with a search for lower electronic states, 2 runs (93 to 94 atoms): 90 to 93 s each on 16 vCPUs (AMD EPYC, Intel Xeon).", "rev-vdW-DF2 force constants of an adsorbate by finite differences in our DFT code (94 atoms): 203 s on 16 vCPUs (AMD EPYC)."]}